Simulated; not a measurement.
{"formula": "MnPdTe4", "space_group": "C2/m", "property": "relaxed structure and formation energy", "method": {"name": "r²SCAN+rVV10", "program": "dft", "known_error": "On layered crystals in our tests, it missed measured formation enthalpies by 0.08 eV per atom and volumes by 1.9% on average. Its competing phases and elements may have used any of our builds. Put on one zero, their energies agreed within 0.13 meV per atom in nine of ten, but about one magnetic run in fifty ended in another state."}, "notes": ["A learned potential took the relaxation's first steps, and DFT finished it. No distortion of lower symmetry was looked for, except any that an order of spins or orbitals brings, so the crystal may be unstable against one.", "The values with spin–orbit coupling rest on a further run, with no atom moved and the spins started along c. All the others leave it out.", "The hull is built from a list of measured and predicted phases of these elements, in the same method. Most of those were relaxed by a learned potential and then loosely by DFT, which in a few left the potential's cell as it was.", "In our tests the cohesive energies of 22 transition metals missed by 0.4 eV per atom on average, and a compound carries its elements' errors in proportion.", "The states at the Fermi level are averaged over about 0.1 eV.", "A label such as Te1 counts that element's sites, in the structure's order.", "Our list of phases has no other structure of this formula, so none was compared.", "r²SCAN+rVV10 can give a metal moments that are too large, or that the real one lacks, and can choose the wrong order."], "values": {"formation_energy_eV_per_atom": -0.355, "energy_above_hull_meV_per_atom": 24, "cohesive_energy_eV_per_atom": 3.34, "band_gap_eV": 0.0, "states_at_fermi_level_per_eV_per_atom": 0.39, "unenhanced_sommerfeld_coefficient_mJ_per_K2_per_mol_of_atoms": 0.93, "density_g_per_cm3": 7.33, "volume_Å3_per_atom": 25.37, "magnetic_order": "antiferromagnetic", "kind_of_order_is_decided_in_this_method": true, "net_moment_μB_per_formula_unit": 0.0, "formation_energy_with_spin_orbit_eV_per_atom": -0.354, "band_gap_with_spin_orbit_eV": 0.0, "states_at_fermi_level_with_spin_orbit_per_eV_per_atom": 0.41, "dimensions_of_bonding": 2, "is_polar": false, "nearest_neighbours_Å": {"Pd–Te": 2.71, "Mn–Te": 2.72}, "neighbours": {"Mn": "6 Te at 2.72 Å [MnTe₆ octahedron, angles 84 to 96°]", "Pd": "6 Te at 2.71 Å [PdTe₆ octahedron, angles 85 to 95°]", "Te1": "2 Pd at 2.71 Å and 1 Mn at 2.72 Å", "Te2": "1 Pd at 2.71 Å and 2 Mn at 2.72 Å"}, "shortest_distances_of_other_pairs_Å": {"Mn–Mn": 3.99, "Pd–Pd": 3.99}, "lowest_mixture_of_other_formulas": [{"formula": "PdTe2", "space_group": "P-3m1", "share_of_atoms": 0.5, "formation_energy_eV_per_atom": -0.349, "structure_is_from": "the Materials Project"}, {"formula": "MnTe2", "space_group": "P-3m1", "share_of_atoms": 0.5, "formation_energy_eV_per_atom": -0.41, "structure_is_by_analogy": true}], "energy_above_that_mixture_meV_per_atom": 24}, "structure": {"cell": {"a": 13.082, "b": 3.99, "c": 6.973, "beta": 123.24}, "sites": [["Mn", "2a", 0, 0, 0], ["Pd", "2d", 0, 0.5, 0.5], ["Te", "4i", 0.1301, 0, 0.4663], ["Te", "4i", 0.3695, 0, 0.0357]], "relaxed_in": "r²SCAN+rVV10", "before_relaxation": {"source": "a calculated one, made by putting other elements into a structure from the Materials Project or the Crystallography Open Database and relaxing it with the learned potential PET-OMat", "space_group": "C2/m", "cell": {"a": 13.049, "b": 3.989, "c": 6.947, "beta": 122.03}, "sites": [["Mn", "2a", 0, 0, 0], ["Pd", "2d", 0, 0.5, 0.5], ["Te", "4i", 0.1287, 0, 0.4545], ["Te", "4i", 0.3729, 0, 0.0357]]}}, "notes_on_the_results": {"notes": ["Through its 6 Te, Mn shares edges with 2 Mn and 4 Pd. Through its 6 Te, Pd shares edges with 4 Mn and 2 Pd.", "The strongest bonds, judged by their lengths, form layers, and the shortest contact between those is Te–Te at 3.46 Å.", "The formation energy is relative to antiferromagnetic δ-Mn (lower in r²SCAN+rVV10 than its usual form), fcc Pd (ferromagnetic in r²SCAN+rVV10, unlike the real metal; the moments lower that metal by about 10 meV per Pd atom) and trigonal Te.", "The MnTe₂ in the mixture lies 5 meV per atom below a measured form, which is in space group Pa-3 (COD 1011352)."]}, "run_times": {"relaxation_and_ground_state": ["r²SCAN+rVV10 single point (6 atoms, 72 k-points, spin-polarised): 9 s on 4 vCPUs (AMD EPYC).", "r²SCAN+rVV10 single point, 11 runs (spin-polarised, light settings): from 5 s (6 atoms, 320 k-points) to 32 s (24 atoms, 80 k-points) on 16 vCPUs (AMD EPYC), summing to 2.5 min.", "r²SCAN+rVV10 relaxation, 5 runs (spin-polarised): from 24 s (6 atoms, 288 k-points, 7 steps) to 49 s (12 atoms, 320 k-points, 5 steps) on 16 vCPUs (AMD EPYC), summing to 3.2 min.", "r²SCAN+rVV10 single point with band energies (12 atoms, 320 k-points, bands at 232 k-points, spin-polarised): 55 s on 16 vCPUs (AMD EPYC).", "r²SCAN+rVV10 single point with density of states (12 atoms, 100 k-points, 800-point k-mesh for the density of states, spin-polarised): 42 s on 16 vCPUs (AMD EPYC).", "r²SCAN+rVV10+SOC single point with density of states (12 atoms, 100 k-points, 800-point k-mesh for the density of states): 2.0 min on 16 vCPUs (AMD EPYC).", "Together these used 2.5 vCPU-hours."]}}